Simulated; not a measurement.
{"formula": "InSbF6", "space_group": "C2/m", "property": "band gap under pressure", "method": {"name": "r²SCAN, from cells of slightly less and more volume with the shape and atoms relaxed, at 0 K", "program": "dft", "known_error": "In our tests of r²SCAN on nine mostly stiff crystals without moments, the gap's dE/d ln V was on average 1.0 eV from the measured one and its dE/dP 7 meV per GPa, though a soft crystal's error per GPa can be many times that."}, "notes": ["The slopes leave out spin–orbit coupling, which can change them.", "The remaining notes are on the crystal's structure and ground state.", "The gap of a halide in r²SCAN is typically 25 to 35% too narrow, by our tests."], "caution": "Some of these results are doubtful; see the notes after them.", "structure": {"cell": {"a": 10.027, "b": 6.043, "c": 5.787, "beta": 125.07}, "sites": [["In", "2a", 0, 0, 0], ["Sb", "2d", 0, 0.5, 0.5], ["F", "4i", 0.243, 0, 0.1372], ["F", "8j", 0.0526, 0.2437, 0.2955]], "relaxed_in": "r²SCAN", "starting_structure": "a calculated one from the Alexandria database"}, "values": {"gap_slope_with_pressure_meV_per_GPa": 83.6, "gap_slope_with_log_volume_eV": -1.22, "least_direct_gap_slope_with_log_volume_eV": -0.38, "hydrostatic_bulk_modulus_GPa": 14.5}, "ground_state": {"method": "r²SCAN", "program": "dft", "energy_above_hull_meV_per_atom": 97, "band_gap_eV": 3.43, "band_gap_with_spin_orbit_eV": 3.4, "magnetic_order": "none"}, "notes_on_the_results": {"notes": ["With 2% less and more volume (steps of 0.02 in ln V), and the shape and atoms relaxed, the pressure changes by +0.30 and −0.28 GPa, which is a bulk modulus of 14.5 GPa. Each 1% of volume changes a by 0.52%, b by 0.01% and c by 0.54%, and the angles too.", "The r²SCAN gap changes by +23 meV when squeezed and by −26 meV when stretched, so dE/d ln V is −1.22 eV and dE/dP is 83.6 meV per GPa.", "The least direct gap changes by +8 meV when squeezed and by −7 meV when stretched, so its dE/d ln V is −0.38 eV and its dE/dP is 26.0 meV per GPa.", "Its elastic constants didn't settle whether the structure is mechanically stable, and these results are for it with its symmetry kept.", "A slope of under 1 eV in the volume is within the method's error, so even its sign is unsure."]}, "run_times": {"this_property": ["r²SCAN relaxation in a fixed cell, 9 runs (8 atoms, 288 k-points): from 7 s (1 step) to 12 s (2 steps) on 16 vCPUs, summing to 94 s.", "r²SCAN single point with band energies, 3 runs (8 atoms, 4×4×4 k-mesh, bands at 74 k-points): 10 to 12 s each on 4 vCPUs, summing to 32 s.", "Together these used 27 vCPU-minutes."]}}